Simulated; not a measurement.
{"material": "amorphous SiO₂/largely crystalline HfO₂ with an oxide layer of 50% Ra and 50% Zr, at 10.9×10¹⁴ cations/cm²", "family": "thinner and thicker dipole layers between amorphous silica and largely crystalline hafnia", "design": {"dopant": "Ra", "codopant": "Zr", "share": 50, "cations": 12}, "added_cations_1e14_per_cm2": {"Ra": 5.44, "Zr": 5.44}, "method": "Learned potentials made this structure. NEP89 quenched the two films, and PET-MAD relaxed them, and then, with every mass set to 25 u, melted the middle of the stack at 5000 K, held it at 3200 K for 4.5 ps, cooled it to 1400 K in 9 ps and then to 100 K, and relaxed it. r²SCAN at 500 eV (PAW, Γ point, dipole correction) then relaxed it for up to 12 steps, towards 0.12 eV/Å. Atoms tagged 0 stayed where the potentials put them, and those tagged 2 moved as one body. The undoped stacks' and crystalline oxides' values were calculated beforehand in the DFT code, with the same PAW files. A threshold shift is the vacuum step of a blank, which is the same stack with a layer of HfO₂, less this stack's. The blank's layer has as many cations as this one. What HSE06 adds to the blank is taken from a blank with eight. No cell was tested for whether bonds still join the silica to the hafnia.", "check_against_measurements": "At this dose the method failed its check. With La, Al and Y, mean shifts from the blank were 0.37 V off, where predicting no shift gives 0.29, though the three came out in the measured order. From the stack with no layer, which wasn't the check's zero, they were 0.20 V off. The measured values were interpolated or scaled from other doses, and the other elements and quantities are unchecked at this one. No measured shift was compared for Ra. No measured shift was compared for Zr.", "limits": "There is no silicon channel, gate metal or fixed charge, and the layer was put at the interface by hand. The potentials have no explicit long-range electrostatics. PET-MAD's energies favour large dipoles more than r²SCAN's do, so it probably exaggerates differences between layers. The slab's free faces can set its gap. The melt's height is fixed by an assumed volume for each oxide, which the added thickness mostly repeats.", "note": "This is one small glass. Its step scatters from glass to glass by 0.6 to 1.2 V, depending on the layer, so only the mean of many is a prediction. A state's shares are as the DFT code divides it among the atoms, and another division would give other shares.", "zero_of_the_shifts": "The blank only adds HfO₂ to HfO₂, which should shift nothing, yet its vacuum step lies 0.41 ± 0.05 V from that of the stack with no layer, for an unknown cause. So the zero of these shifts is unsure by about that much, and those from the blank were mostly more negative than the measured ones.", "threshold_shift_of_all_cells_V": {"mean": -0.946, "standard_error": 0.072, "cells": 127, "mean_from_the_stack_with_no_layer": -0.534}, "r2SCAN": {"vacuum_step_hafnia_less_silica_eV": -0.385, "slab_gap_eV": 4.034, "highest_filled_state_shares": {"O": 0.95, "Si": 0.0, "Hf": 0.02, "Zr": 0.02, "Ra": 0.01}, "lowest_empty_state_shares": {"O": 0.67, "Si": 0.17, "Hf": 0.02, "Zr": 0.05, "Ra": 0.09}, "threshold_shift_V": -1.66, "largest_force_left_eV_per_angstrom": 0.101, "dopants": {"Ra": {"effective_coordination_number": 5.85, "oxygen_bond_angstrom": 2.796, "share_of_its_oxygens_on_Si": 0.31, "share_of_its_oxygens_on_Hf": 0.38}, "Zr": {"effective_coordination_number": 5.13, "oxygen_bond_angstrom": 2.07, "share_of_its_oxygens_on_Si": 0.13, "share_of_its_oxygens_on_Hf": 0.48}}, "Si_O_Si_bridges": 45, "oxygens_on_one_Si": 6, "O_O_bonds": 0}, "structure_from_the_learned_potentials": {"cell_angstrom": [10.5, 10.5, 31.0], "elements": "O O O O Si O O Si O O O Si O O Si O O Si O O O O O O O O O O Si O Si O Si O O Si O Si O O O O Si O Si O O Si O O Si Si Si O O Si O O O O O Si Si O Si Si O Si Si Si O O O O O O O O O O Hf Hf Hf Hf Hf O Hf O O Hf Hf O O O O O O O O Hf O O O Hf Hf O Hf O O Hf Hf O Hf O O Hf O O O O O O Hf O O Hf Hf Hf O O Hf Hf Hf O Hf O O O O O O O O O O O Zr Ra O Ra O O O O O O Zr Zr Ra Ra O O Zr O O O O Zr Ra Zr O O Ra O", "tags": "010000101011000010001100101101100111011101101010101010001111111000110110212121212221211122121222221122121221111222212111122112112111222211111221111111111111111111111111111111", "positions_angstrom": [[1.927, 1.31, 7.51], [9.007, 1.305, 17.126], [3.949, 4.829, 5.739], [0.362, 1.265, 5.39], [1.901, 1.433, 5.878], [4.692, 8.739, 5.255], [6.264, 5.24, 12.755], [2.369, 4.428, 5.869], [0.859, 1.692, 12.32], [0.579, 6.617, 7.313], [0.594, 6.438, 11.811], [5.311, 5.27, 11.459], [9.398, 4.539, 7.09], [5.057, 4.369, 7.94], [8.849, 8.543, 5.935], [2.846, 0.21, 5.363], [0.206, 9.678, 11.785], [0.757, 1.27, 8.627], [10.086, 7.746, 5.214], [2.122, 8.178, 5.734], [9.929, 0.16, 14.111], [8.192, 4.73, 14.315], [7.41, 8.107, 5.302], [7.438, 3.297, 8.316], [5.382, 2.537, 9.747], [5.612, 6.641, 6.549], [4.531, 7.853, 9.247], [2.374, 8.476, 10.667], [5.364, 5.053, 6.509], [1.428, 4.09, 11.439], [4.337, 2.506, 10.973], [6.166, 9.104, 7.373], [8.04, 3.655, 6.838], [2.861, 2.052, 10.588], [0.071, 5.172, 9.432], [8.816, 8.731, 9.031], [9.86, 1.13, 7.822], [0.592, 0.23, 13.003], [4.874, 1.467, 12.051], [0.503, 2.432, 9.707], [2.357, 2.89, 5.316], [8.326, 10.307, 9.264], [6.886, 4.014, 13.756], [6.804, 4.389, 6.028], [1.386, 2.53, 11.055], [1.598, 4.3, 7.325], [7.579, 8.304, 10.148], [5.981, 8.136, 6.066], [7.113, 0.098, 11.748], [1.528, 5.65, 5.114], [7.079, 9.93, 10.262], [9.491, 1.085, 6.235], [6.086, 3.802, 9.036], [8.904, 10.156, 5.783], [3.611, 9.394, 7.561], [0.962, 7.053, 5.796], [4.271, 4.02, 11.595], [10.237, 8.309, 9.699], [6.266, 4.99, 10.163], [1.162, 10.45, 9.473], [2.498, 6.027, 9.902], [6.335, 1.228, 12.693], [3.438, 7.294, 10.294], [8.875, 8.168, 7.509], [4.966, 9.235, 8.452], [0.256, 5.11, 7.828], [4.431, 6.648, 11.474], [1.116, 5.509, 10.644], [3.306, 9.262, 5.962], [0.923, 9.187, 10.424], [5.596, 10.179, 9.621], [8.444, 2.309, 6.015], [2.75, 6.732, 25.823], [0.886, 9.966, 16.808], [2.745, 1.483, 25.826], [2.979, 2.657, 14.876], [6.247, 9.172, 25.882], [6.259, 7.273, 17.412], [4.494, 1.522, 23.872], [6.289, 0.603, 22.199], [9.748, 5.361, 24.352], [4.498, 2.776, 25.456], [0.999, 8.024, 25.454], [9.821, 3.977, 20.307], [7.996, 8.025, 25.454], [2.602, 7.845, 21.315], [2.528, 4.095, 20.52], [9.9, 7.96, 21.454], [7.997, 1.525, 23.871], [0.998, 2.774, 25.455], [0.961, 1.6, 21.823], [2.748, 9.173, 25.886], [1.763, 9.962, 19.536], [0.999, 4.246, 24.066], [0.994, 1.524, 23.87], [2.748, 3.924, 25.884], [9.746, 6.729, 25.824], [7.995, 6.775, 23.869], [0.893, 5.358, 20.212], [3.326, 9.694, 20.762], [6.246, 6.732, 25.824], [9.748, 3.92, 25.877], [2.721, 5.498, 22.158], [2.75, 0.111, 24.357], [0.934, 6.78, 21.742], [6.247, 1.483, 25.826], [6.247, 5.361, 24.353], [8.176, 5.228, 20.328], [9.753, 0.336, 22.105], [8.206, 6.768, 21.696], [4.814, 2.162, 21.892], [7.997, 9.498, 24.066], [6.248, 0.112, 24.356], [9.748, 9.169, 25.877], [6.248, 3.923, 25.881], [8.048, 1.623, 21.82], [4.495, 6.773, 23.867], [6.728, 10.066, 18.503], [5.039, 8.504, 21.097], [4.506, 4.028, 20.974], [6.285, 5.883, 22.167], [4.497, 4.246, 24.067], [4.497, 8.023, 25.454], [4.171, 1.073, 20.353], [2.457, 0.138, 22.267], [7.998, 2.776, 25.455], [5.944, 8.292, 19.131], [6.326, 4.386, 20.203], [4.498, 9.496, 24.067], [2.7, 2.697, 22.023], [4.943, 5.751, 17.677], [4.44, 6.688, 21.677], [9.749, 0.111, 24.354], [1.001, 9.497, 24.067], [2.748, 5.361, 24.354], [7.997, 4.248, 24.065], [6.229, 1.795, 16.862], [8.668, 2.057, 19.916], [4.217, 9.516, 18.812], [9.823, 2.889, 22.022], [6.688, 3.155, 21.881], [9.748, 1.479, 25.827], [0.996, 6.772, 23.869], [1.05, 2.696, 20.018], [6.16, 2.422, 19.438], [3.763, 0.947, 16.978], [7.845, 2.559, 18.061], [9.641, 9.598, 19.375], [5.952, 0.684, 14.162], [8.753, 5.884, 16.656], [0.918, 7.524, 18.302], [7.6, 7.926, 20.165], [3.088, 4.559, 18.624], [3.698, 5.417, 16.228], [3.566, 7.226, 18.146], [5.267, 6.186, 19.79], [1.964, 5.95, 17.449], [0.784, 8.936, 15.132], [1.123, 2.211, 16.908], [2.489, 5.068, 14.035], [9.786, 5.521, 22.249], [6.548, 4.495, 18.078], [5.155, 0.894, 18.467], [9.609, 7.883, 14.9], [9.408, 3.905, 18.278], [1.843, 10.036, 13.762], [2.117, 7.713, 15.942], [2.371, 8.893, 17.842], [8.753, 6.942, 12.568], [4.672, 1.922, 15.382], [0.829, 4.952, 16.214], [7.15, 2.646, 12.798], [7.839, 10.141, 15.69], [5.722, 3.61, 14.78]]}, "structure_after_r2SCAN": {"cell_angstrom": [10.5, 10.5, 31.0], "elements": "O O O O Si O O Si O O O Si O O Si O O Si O O O O O O O O O O Si O Si O Si O O Si O Si O O O O Si O Si O O Si O O Si Si Si O O Si O O O O O Si Si O Si Si O Si Si Si O O O O O O O O O O Hf Hf Hf Hf Hf O Hf O O Hf Hf O O O O O O O O Hf O O O Hf Hf O Hf O O Hf Hf O Hf O O Hf O O O O O O Hf O O Hf Hf Hf O O Hf Hf Hf O Hf O O O O O O O O O O O Zr Ra O Ra O O O O O O Zr Zr Ra Ra O O Zr O O O O Zr Ra Zr O O Ra O", "tags": "010000101011000010001100101101100111011101101010101010001111111000110110212121212221211122121222221122121221111222212111122112112111222211111221111111111111111111111111111111", "positions_angstrom": [[1.927, 1.31, 7.51], [9.532, 1.126, 17.342], [3.949, 4.829, 5.739], [0.362, 1.265, 5.39], [1.901, 1.433, 5.878], [4.692, 8.739, 5.255], [6.436, 5.338, 12.714], [2.369, 4.428, 5.869], [1.013, 1.601, 12.312], [0.579, 6.617, 7.313], [0.715, 6.477, 11.754], [5.416, 5.306, 11.47], [9.398, 4.539, 7.09], [5.057, 4.369, 7.94], [8.849, 8.543, 5.935], [2.846, 0.21, 5.363], [0.278, 9.624, 11.795], [0.757, 1.27, 8.627], [10.086, 7.746, 5.214], [2.122, 8.178, 5.734], [10.277, 0.109, 14.222], [8.539, 4.812, 14.091], [7.41, 8.107, 5.302], [7.438, 3.297, 8.316], [5.435, 2.546, 9.775], [5.612, 6.641, 6.549], [4.567, 7.83, 9.213], [2.413, 8.451, 10.582], [5.364, 5.053, 6.509], [1.492, 4.07, 11.463], [4.444, 2.515, 11.051], [6.166, 9.104, 7.373], [8.04, 3.655, 6.838], [2.975, 2.068, 10.626], [0.128, 5.143, 9.431], [8.82, 8.728, 9.043], [9.86, 1.13, 7.822], [0.816, 0.127, 13.013], [5.015, 1.483, 12.119], [0.588, 2.415, 9.728], [2.357, 2.89, 5.316], [8.328, 10.306, 9.212], [7.182, 4.113, 13.65], [6.804, 4.389, 6.028], [1.484, 2.508, 11.079], [1.598, 4.3, 7.325], [7.591, 8.32, 10.155], [5.981, 8.136, 6.066], [7.215, 0.162, 11.698], [1.528, 5.65, 5.114], [7.102, 9.953, 10.247], [9.491, 1.085, 6.235], [6.094, 3.814, 9.045], [8.904, 10.156, 5.783], [3.611, 9.394, 7.561], [0.962, 7.053, 5.796], [4.409, 4.032, 11.673], [10.238, 8.294, 9.688], [6.287, 5.028, 10.119], [1.144, 10.424, 9.442], [2.574, 5.97, 9.865], [6.521, 1.307, 12.697], [3.482, 7.257, 10.271], [8.875, 8.168, 7.509], [4.966, 9.235, 8.452], [0.256, 5.11, 7.828], [4.479, 6.651, 11.466], [1.194, 5.472, 10.645], [3.306, 9.262, 5.962], [0.948, 9.15, 10.405], [5.606, 10.177, 9.616], [8.444, 2.309, 6.015], [3.332, 6.671, 25.944], [1.458, 9.936, 16.846], [3.328, 1.422, 25.947], [3.443, 2.603, 14.908], [6.83, 9.111, 26.002], [6.729, 7.19, 17.492], [5.077, 1.461, 23.992], [6.873, 0.523, 22.324], [10.331, 5.3, 24.472], [5.08, 2.715, 25.576], [1.581, 7.963, 25.574], [10.391, 3.875, 20.375], [8.579, 7.964, 25.574], [3.152, 7.798, 21.495], [3.09, 4.014, 20.633], [10.45, 7.864, 21.527], [8.579, 1.464, 23.992], [1.58, 2.713, 25.575], [1.523, 1.517, 21.935], [3.331, 9.112, 26.006], [2.224, 9.853, 19.651], [1.582, 4.185, 24.186], [1.576, 1.463, 23.99], [3.33, 3.863, 26.004], [10.329, 6.668, 25.944], [8.577, 6.714, 23.989], [1.45, 5.275, 20.341], [3.814, 9.627, 20.818], [6.828, 6.67, 25.944], [10.33, 3.859, 25.997], [3.315, 5.432, 22.26], [3.332, 0.05, 24.477], [1.481, 6.71, 21.853], [6.83, 1.422, 25.947], [6.83, 5.3, 24.473], [8.739, 5.11, 20.486], [10.322, 0.274, 22.265], [8.769, 6.691, 21.788], [5.376, 2.06, 21.993], [8.58, 9.437, 24.186], [6.83, 0.05, 24.476], [10.331, 9.108, 25.998], [6.831, 3.862, 26.001], [8.615, 1.583, 21.946], [5.078, 6.712, 23.987], [7.232, 9.973, 18.585], [5.553, 8.472, 21.15], [5.061, 3.873, 21.039], [6.836, 5.826, 22.28], [5.08, 4.185, 24.187], [5.08, 7.962, 25.574], [4.704, 0.989, 20.451], [3.054, 0.076, 22.384], [8.58, 2.715, 25.575], [6.441, 8.224, 19.206], [6.865, 4.325, 20.309], [5.08, 9.435, 24.188], [3.25, 2.632, 22.162], [5.412, 5.66, 17.782], [4.997, 6.675, 21.798], [10.332, 0.05, 24.474], [1.584, 9.436, 24.188], [3.33, 5.3, 24.474], [8.58, 4.186, 24.185], [6.797, 1.743, 16.975], [9.269, 1.955, 20.052], [4.697, 9.468, 18.839], [10.398, 2.833, 22.138], [7.238, 3.083, 22.015], [10.33, 1.418, 25.947], [1.579, 6.711, 23.99], [1.625, 2.611, 20.138], [6.762, 2.299, 19.604], [4.264, 1.167, 17.161], [8.41, 2.429, 18.199], [10.05, 9.566, 19.457], [6.309, 0.793, 14.206], [9.198, 5.78, 16.646], [1.372, 7.421, 18.374], [8.086, 7.807, 20.258], [3.588, 4.472, 18.718], [4.172, 5.33, 16.322], [4.036, 7.143, 18.239], [5.731, 6.1, 19.917], [2.441, 5.846, 17.531], [1.228, 8.889, 15.191], [1.62, 2.154, 17.058], [2.848, 5.021, 14.117], [10.36, 5.47, 22.398], [7.02, 4.416, 18.22], [5.678, 0.856, 18.566], [10.018, 7.893, 15.086], [9.93, 3.815, 18.378], [2.117, 9.866, 13.608], [2.551, 7.632, 16.0], [2.796, 8.787, 17.934], [8.975, 7.124, 12.688], [5.154, 2.056, 15.515], [1.288, 4.885, 16.304], [7.3, 2.751, 12.652], [8.197, 10.078, 15.812], [6.161, 3.714, 14.821]]}, "run_times": ["melt and quench of 2 cells with the learned potential PET-MAD, 64 runs (174 atoms): 2,303 to 6,166 s each on 4 vCPUs (AMD EPYC, Intel Xeon).", "r²SCAN relaxation, 127 runs (174 atoms): 258 to 2,136 s each on 16 vCPUs (AMD EPYC, Intel Xeon).", "HSE06 single point, 4 runs (174 atoms): 678 to 1,135 s each on 16 vCPUs (AMD EPYC)."]}